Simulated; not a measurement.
{"kind": "the pinning of a ferroelectric domain wall by a point defect", "material": "LiNbO₃", "phase": "the lithium niobate structure (R3c, on hexagonal axes), whose non-polar parent is R-3c", "condition": "on its own relaxed lattice", "wall": "180° wall on (11-20), the Y wall", "defect": "a proton bound to O, with a charge of +1", "site": "at (0.625, 0.875, 0.25) of the non-polar parent's rhombohedral cell", "method": "Plane-wave PAW DFT at 0 K, with no applied field and no zero-point energy, in our DFT code, whose builds are named with the runs below. The main method is r²SCAN+rVV10, on whose forces the structures were relaxed. The periodic cell has 220 sites and two walls, and is 28 Å long. Its vectors are held at the clean cell's, midway through a step. The defect repeats every 8.9 Å along the wall, one to 82 Å², and every energy is for that area. A uniform background balances its charge, with no correction. Its images make a charged sheet, whose field can attract a wall that is more polarisable than a domain. One wall was put at 4 places, 2.6 Å apart. At each, the defect began on its own site, wherever the switching had carried that, and its diffusion wasn't searched. Deep in a domain the defect lies 8.0 Å or more from either wall. Each time DFT relaxed it, the learned potential PET-MAD then relaxed 11 shaken copies, and DFT tried the lowest other forms that it found, and those from the wall's other places, if any. A wall's stated distance leaves out any slide or lean of under a fifth of a step. At its lowest place, the host's moves and any empty site count from a clean cell whose wall lies only about there, which can shift them by 0.1 Å or more. A climbing elastic band joins each place to the next. It began on the clean wall's path, and on another too where PET-MAD found a lower one from other orders of the moving rows. The values in r²SCAN, PBEsol, LDA and HSE06 are single points on the main method's structures, stretched to each one's own lattice, which tend to agree better than separate relaxations would. A step has separate humps for Li's and Nb's crossings, and the LDA's higher one can differ from the main method's, so no barrier is given in the LDA, and its energies at the bands' tops may lie under its own tops. Our DFT code's energies are on a shifted 2×2×1 k-mesh, at a cutoff of 540 eV (510 in HSE06). Its search for lower electronic states was on for each of those points, which were closed shells, without spin.", "numerical_checks": "For 55 cases in AlN, GaN and ZnO, a cell of 1.5 or 2 times the area, with longer columns, changed 54 bindings by 0.012 eV on average (7% of their mean size, and 0.15 eV at most, though some under 0.04 eV rose by half or more), and one by 0.22 eV, or 46% (GaN's N vacancy with a charge of +3, which took another form in the wider cell). But the barrier through the defect, less the clean wall's, fell in 46 of the 47 that have one, on average by about 100% of its mean size, and in nine enough to change its sign. For three defects in PbTiO₃, at 2.25 times the area, those two changes were 27% and 87%. For six at HfO₂'s Pbca wall, at twice the area, they were 7% and 104%, and for a charged vacancy the second changed sign. At another of HfO₂'s (010) walls three bindings fell by 8 to 38%, most for a charged vacancy that had held the wall partway through a step. So barriers, and such bindings, hold only for the cell that is named. Other walls of fluorites, and the niobates, hadn't been compared so. In 16 cases VASP's bindings on the same structures differed by 4% on average. Three times as many shaken copies changed none of 15 defects in AlN, HfO₂ and PbTiO₃ by over 1 meV, but shakes can miss a lower form altogether. Only fluorites can have had such starts, and the method says if they did. ", "series": ["The 180° wall on (11-20), the Y wall, in LiNbO₃, on its own relaxed lattice, with a defect at (0.625, 0.875, 0.25) of the non-polar parent's rhombohedral cell, in a supercell of 220 sites, changing the defect"], "lab_check": "No measured barrier or binding energy was found, nor any directly measured wall energy, so those are unchecked. The main method met all three marks on walls' structure, which were set beforehand. Across LiNbO₃'s Y wall Nb's shift changes by 55.5 pm, against an imaged 55 (1% more), and goes from −90% to +90% in 4.8 Å, against 2.6 to 5.2 (arXiv:1807.06525). The Y wall is 11% lower than the X wall, and is the one that real domains favour (as quoted in arXiv:1611.02059).", "frame": "The wall lies in the xy plane, with the domain A above it and B below, and a step moves it upwards, so that B grows. From the non-polar parent, A's cations are shifted against its anions towards +x, and B's towards −x, and at a 90° wall both towards +z as well. A row is a line of atoms along x.", "meanings": "The binding energy is how far the lowest of the wall's places lies below the defect deep in the domain that it prefers. It's about zero or negative for a defect that repels the wall. The highest climb is the largest rise from any place to a later one as the wall passes, where steps beyond those calculated are taken to have the clean barrier.", "binding_energy_eV": {"r²SCAN+rVV10": 0.114, "r²SCAN": 0.108, "PBEsol": 0.088, "LDA": 0.09, "HSE06": 0.105}, "energy_deep_in_B_less_that_deep_in_A_eV": {"r²SCAN+rVV10": -0.016, "r²SCAN": -0.017, "PBEsol": -0.009, "LDA": -0.002, "HSE06": -0.017}, "clean_wall's_barrier_eV": {"r²SCAN+rVV10": 0.212, "r²SCAN": 0.214, "PBEsol": 0.172}, "barrier_of_the_step_through_the_defect_upwards_and_downwards_eV": {"r²SCAN+rVV10": [0.256, 0.221], "r²SCAN": [0.252, 0.22], "PBEsol": [0.218, 0.19], "HSE06": [0.254, 0.221]}, "highest_climb_to_pass_the_defect_upwards_and_downwards_eV": {"r²SCAN+rVV10": [0.448, 0.485], "r²SCAN": [0.44, 0.468], "PBEsol": [0.474, 0.491], "HSE06": [0.447, 0.467]}, "as_the_wall_passes": {"states": ["defect deep in A", "wall 2.3 Å below the proton's anion", "top of band 1", "wall 0.3 Å above the proton's anion", "top of band 2", "wall 2.9 Å above the proton's anion", "top of band 3", "wall 5.4 Å above the proton's anion", "defect deep in B"], "energies_eV": {"r²SCAN+rVV10": [0.0, -0.092, 0.355, -0.13, 0.127, -0.094, 0.098, -0.005, -0.016], "r²SCAN": [0.0, -0.096, 0.343, -0.125, 0.128, -0.092, 0.1, -0.009, -0.017], "PBEsol": [0.0, -0.08, 0.394, -0.097, 0.12, -0.07, 0.085, 0.002, -0.009], "LDA": [0.0, -0.063, 0.443, -0.092, 0.1, -0.064, 0.068, 0.015, -0.002], "HSE06": [0.0, -0.102, 0.345, -0.122, 0.132, -0.089, 0.107, -0.012, -0.017]}}, "in_r²SCAN+rVV10": {"clean_wall_energy_mJ_per_m2": 174, "single_domain": {"lattice_Å": {"a": 5.117, "c": 13.838}, "change_of_polarisation_as_the_wall_passes_by_Berry_phases_µC_per_cm2": 165.4}, "deep_in_A": {"a proton bound to O": {"distances_to_the_nearest_counter_ions_Å": [0.98, 1.78], "Bader_charge": 0.59}, "furthest_move_of_a_host_atom": "Nb, by 0.25 Å"}, "deep_in_B": {"a proton bound to O": {"distances_to_the_nearest_counter_ions_Å": [0.98, 1.81], "Bader_charge": 0.59}, "furthest_move_of_a_host_atom": "Nb, by 0.24 Å"}, "at_the_lowest_of_the_wall's_places": {"a proton bound to O": {"distances_to_the_nearest_counter_ions_Å": [0.98, 1.86], "Bader_charge": 0.59}, "furthest_move_of_a_host_atom": "Li, by 1.05 Å"}}, "from_the_last_filled_level_to_the_first_empty_one_on_the_k-mesh_deep_in_A_deep_in_B_and_at_the_lowest_place_eV": {"r²SCAN+rVV10": [3.62, 3.6, 3.53], "HSE06": [4.61, 4.58, 4.51], "with_the_walls_and_no_defect": {"r²SCAN+rVV10": 3.61, "HSE06": 4.6}}, "structure_in_r²SCAN+rVV10": {"about": "The atoms within 3.9 Å of the defect at the lowest of the wall's places, in Å from it.", "atoms": ["H 0.000 0.000 0.000", "O -0.751 0.032 0.632", "O 1.502 -0.176 -1.090", "Li -1.527 -1.597 -0.243", "O -0.813 1.290 -1.792", "Li 1.947 1.492 -0.146", "O 1.480 -1.361 1.456", "Nb 0.484 -0.029 2.462", "Nb -2.132 1.491 -0.300", "O 1.382 1.448 1.729", "O -0.743 -1.558 -2.086", "Nb 0.167 -0.060 -2.758", "Nb 2.505 -1.591 -0.202", "O -0.820 2.875 0.487", "O -3.089 -0.048 -0.864", "O -0.844 -3.160 0.743", "O -0.923 -1.462 3.025", "O 1.541 -3.044 -0.859", "Li -2.586 -0.076 2.429", "O -0.945 1.204 3.251", "O 1.564 3.123 -1.128", "O -3.107 1.553 1.415", "Li -0.272 2.884 2.402", "O -3.120 -1.679 1.373", "O 3.833 -0.046 0.444"]}, "run_times": ["r²SCAN+rVV10 relaxation of the unit cell in our DFT code, with starts or steps proposed by the learned potential PET-MAD, and its Berry phases (10 atoms): 77 s on 8 vCPUs (AMD EPYC).", "r²SCAN+rVV10 relaxations and elastic bands of a clean wall in our DFT code, with starts or steps proposed by the learned potential PET-MAD (110 atoms): 1,343 s on 8 vCPUs (AMD EPYC).", "r²SCAN+rVV10 single points in our DFT code, with a search for lower electronic states, 3 runs (110 to 221 atoms): 279 to 1,089 s each on 16 vCPUs (AMD EPYC).", "r²SCAN+rVV10 relaxations and elastic bands of the clean wall in the defect's cell, in our DFT code, with starts or steps proposed by the learned potential PET-MAD (220 atoms): 1,283 s on 32 vCPUs (AMD EPYC).", "r²SCAN+rVV10 relaxations of the defect with the wall at one place, in our DFT code, with starts or steps proposed by the learned potential PET-MAD, 6 runs (221 atoms): 647 to 1,195 s each on 16 vCPUs (AMD EPYC).", "r²SCAN+rVV10 relaxations in our DFT code, where the defect's forms at the wall's places differed, from each other's (221 atoms): 185 s on 16 vCPUs (AMD EPYC).", "r²SCAN+rVV10 elastic bands of one step of the wall, in our DFT code, with starts or steps proposed by the learned potential PET-MAD, 3 runs (221 atoms): 1,676 to 3,848 s each on 16 vCPUs (AMD EPYC).", "r²SCAN relaxation of the unit cell in our DFT code, with starts or steps proposed by the learned potential PET-MAD, and its Berry phases (10 atoms): 94 s on 8 vCPUs (AMD EPYC).", "r²SCAN single points in our DFT code, with a search for lower electronic states, 2 runs (220 to 221 atoms): 487 to 1,693 s each on 16 vCPUs (AMD EPYC).", "PBEsol relaxation of the unit cell in our DFT code, with starts or steps proposed by the learned potential PET-MAD, and its Berry phases (10 atoms): 50 s on 8 vCPUs (AMD EPYC).", "PBEsol single points in our DFT code, with a search for lower electronic states, 2 runs (220 to 221 atoms): 149 to 383 s each on 16 vCPUs (AMD EPYC).", "LDA relaxation of the unit cell in our DFT code, with starts or steps proposed by the learned potential PET-MAD, and its Berry phases (10 atoms): 43 s on 8 vCPUs (AMD EPYC).", "LDA single points in our DFT code, with a search for lower electronic states, 2 runs (220 to 221 atoms): 140 to 470 s each on 16 vCPUs (AMD EPYC).", "HSE06 relaxation of the unit cell in our DFT code, with starts or steps proposed by the learned potential PET-MAD (10 atoms): 138 s on 8 vCPUs (AMD EPYC).", "HSE06 single points in our DFT code, with a search for lower electronic states, 2 runs (220 to 221 atoms): 99 to 160 s each on one H200."]}